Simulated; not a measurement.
{"property": "XPS core-level shifts at a defect", "host": "anatase TiO₂", "formula": "TiO2", "space_group": "I4_1/amd", "defect": "N on a site of O next to an interstitial H", "symbol": "N_O–H_i(0)", "charge": 0, "series": ["Core-level shifts of N in anatase TiO₂", "Core-level shifts of the host's atoms around a guest on a site of O next to an interstitial H in anatase TiO₂"], "method": "Every value is calculated by DFT, and not measured, in the plane-wave PAW program VASP 6.6.1. The cell has 162 sites, on a lattice from r²SCAN in our DFT code, with one mean-value k-point, a cutoff of 410 eV and the PAW files H, N, O and Ti_sv. The start is the lowest state of this charge in an earlier search of many sites, shapes and spins, in r²SCAN and HSE06. Its relaxation is in the meta-GGA r²SCAN, as a closed shell. That state's bonds, charges and core levels are used to choose at most three atoms, within 5.5 Å of the defect. On that structure, r²SCAN, the screened hybrid HSE06 and the GGA PBEsol give each one's binding energy as the difference of two total energies (ΔSCF), without and with a whole core hole. Its electron leaves the cell, the valence electrons relax, and the atoms and the other core electrons are held. The hole has no spin, and there is no spin–orbit coupling. Such an energy holds a constant of the PAW file, so only its shift is given, from a reference in the same supercell. Our own code aligns each cell with the perfect one by its far atoms' core levels, and takes out the potential of a charged defect's images, as Kumagai and Oba's point charges (Phys. Rev. B 89, 195205) in the crystal's calculated static permittivity. Bader charges are from critic2, with the smooth valence density summed in the whole density's basins, so they can differ from all-electron ones. The warm-ups start from neutral atoms' density, which in a charged cell draws a harmless warning from VASP's mixer (BRMIX).", "definitions": "A positive shift is to a higher binding energy. It's that between two peaks of one sample, with one Fermi level, in the limit of few defects. A defect that moves the Fermi level also moves all the peaks together, which isn't counted. A charged defect's own potential is counted, with no screening by free carriers or by a nearby defect of the other sign. The initial-state part is from the Kohn–Sham core level in the ground state, and the screening part is the rest, which is negative where the electrons screen the hole better than at the reference. The final state is the one that an SCF with a closed shell reached, and there are no satellites, widths or intensities. Few atoms lie beside a dilute defect, so a shift doesn't show that its peak could be seen. A small v is a vacancy.", "lab_check": "This method missed its lab check, whose mark was a mean miss of 25%. On 36 shifts of a host's atom with one or two known bonds changed, r²SCAN's mean miss was 0.63 eV, or 56% of the measured shifts' mean size (59% in HSE06 and 52% in PBEsol). Of the 34 that were measured at 0.3 eV or more, it gave 33 the right sign and 1 almost no shift, but it gave the smaller shift of Si–H in silicon the wrong sign. All are lines of O, C, Si, Ge or As, so no metal's line was checked, and none was measured at a lone defect in a bulk crystal. They are of the same bond at a surface, at an interface or in a film, where its strain, screening and charge differ. Our shift was too large in 13 of the 14 where our defect was charged (mostly O–H), and too small in 15 of the 22 where it was neutral. On 6 shifts between two forms of a guest, mostly in heavily doped or implanted samples, r²SCAN's mean miss was 2.55 eV (89%), with every sign right. Most of that miss is from two shifts in SiO₂ between forms of opposite charge, which it made about 2.5 times too large.", "known_error": "In our tests in r²SCAN, a cell about twice as large moved 35 shifts at 16 charged defects by a mean 0.02 eV (1.5% of their mean size) and at most 0.08, and 12 shifts at 6 neutral ones by a mean 0.04 eV (6%) and at most 0.15, at a deep defect in silicon. A cutoff of 600 eV with harder PAW files for the light elements moved 20 shifts by a mean 0.01 eV (0.7%). Like atoms' core levels in the perfect cells differ by up to 0.04 eV, and mostly by under 0.01, so a shift of under 0.1 eV means little. Searching 61 defects again, with three times the random moves, found a lower state at 7 of their 183 stable charges (4%).", "notes": ["H has no core level."], "lines": [{"line": "N 1s", "atom": "N1", "which": "the defect's own N", "neighbours_in_r²SCAN": "1 H at 1.03 Å, 3 Ti at 2.00 to 2.05 Å and 2 O at 2.53 Å", "Bader_charge_in_r²SCAN_e": -1.44, "against": "the line of N_O(-1) in the same crystal", "shift_eV": {"r²SCAN": 0.74, "HSE06": 0.78, "PBEsol": 0.59}, "agreement_between_methods": "The three methods agree on the sign. They span 0.19 eV, or 27% of their mean size.", "parts_in_r²SCAN_eV": {"initial_state": 0.23, "screening": 0.51}, "alignment_and_images_included_in_r²SCAN_eV": 0.07, "reference_sites_in_r²SCAN": [{"neighbours": "3 Ti at 1.88 to 1.92 Å", "Bader_charge_e": -1.32}]}, {"line": "Ti 2p", "atom": "Ti3", "which": "the Ti whose bonds the defect changes most, or one of several such, which is on or near a site of its own, 2.0 Å from the nearest part of the defect", "neighbours_in_r²SCAN": "5 O at 1.89 to 2.01 Å, 1 N at 2.00 Å and 1 H at 2.38 Å", "Bader_charge_in_r²SCAN_e": 2.29, "against": "the line of Ti in the perfect crystal", "shift_eV": {"r²SCAN": -0.32, "HSE06": -0.37, "PBEsol": -0.3}, "agreement_between_methods": "The three methods agree on the sign. They span 0.07 eV, or 21% of their mean size.", "parts_in_r²SCAN_eV": {"initial_state": -0.26, "screening": -0.06}, "alignment_and_images_included_in_r²SCAN_eV": 0.02, "reference_sites_in_r²SCAN": [{"neighbours": "6 O at 1.93 to 1.99 Å", "Bader_charge_e": 2.33}]}, {"line": "O 1s", "atom": "O13", "which": "of the O at and around the defect, the one with the largest initial-state shift, which is on or near a site of its own, 3.0 Å from the nearest part of the defect", "neighbours_in_r²SCAN": "3 Ti at 1.89 to 2.01 Å", "Bader_charge_in_r²SCAN_e": -1.17, "against": "the line of O in the perfect crystal", "shift_eV": {"r²SCAN": 0.1, "HSE06": 0.1, "PBEsol": 0.09}, "agreement_between_methods": "The three methods agree that it's within 0.1 eV of zero. They span 0.01 eV.", "parts_in_r²SCAN_eV": {"initial_state": 0.08, "screening": 0.02}, "alignment_and_images_included_in_r²SCAN_eV": 0.02, "reference_sites_in_r²SCAN": [{"neighbours": "3 Ti at 1.93 to 1.99 Å", "Bader_charge_e": -1.16}]}], "structure_in_r²SCAN": {"shape": "One N lies 0.30 Å from a 3-fold site of O, with 1 H at 1.03 Å, 3 Ti at 2.00 to 2.05 Å and 2 O at 2.53 Å. One H lies between the sites, with 1 N at 1.03 Å, 4 O at 2.19 to 2.59 Å and 3 Ti at 2.38 to 2.50 Å. Those two atoms are 1.03 Å apart.", "largest_force_eV_per_Å": 0.03, "triplet_above_the_closed_shell_at_this_structure_and_k_point_eV": 2.77, "nearest_and_most_shifted_atoms": {"columns": "atom, x, y and z (Å from the defect's middle), Bader charge (e), and initial-state shift (eV; N 1s, O 1s and Ti 2p) from its own site in the perfect crystal, or for one of the defect's own atoms from its reference", "rows": ["N1 -0.512 0.000 -0.040 -1.44 +0.23", "H2 0.513 0.000 0.040 +0.46 –", "Ti3 -0.841 1.935 0.339 +2.29 -0.26", "Ti4 -0.840 -1.937 0.340 +2.29 -0.26", "Ti5 -0.826 0.001 -2.067 +2.30 -0.13", "O6 1.089 -1.987 0.751 -1.17 -0.06", "O7 1.088 1.989 0.751 -1.17 -0.06", "O8 2.863 0.000 -0.075 -1.18 +0.04", "O9 -0.879 -1.904 -1.670 -1.17 -0.04", "O10 -0.880 1.905 -1.670 -1.17 -0.04", "O11 1.071 -0.001 -2.490 -1.17 +0.00", "O12 -2.694 -1.836 0.714 -1.17 +0.08", "O13 -2.694 1.840 0.714 -1.17 +0.08", "O14 -0.819 -1.929 2.325 -1.16 +0.00", "O15 -0.819 1.931 2.326 -1.16 -0.01", "Ti16 2.961 1.900 0.329 +2.32 -0.02"]}, "references": {"N_O(-1)": "One N lies on a 3-fold site of O, with 3 Ti at 1.88 to 1.92 Å."}, "primitive_cell_Å": ["-3.7775 0.0000 0.0000", "0.0000 -3.7775 0.0000", "1.8888 1.8888 4.7904"], "supercell_matrix": [[2, -1, 2], [1, -2, -2], [4, 1, 1]], "nearest_image_Å": 12.8}, "run_times": ["r²SCAN relaxation in VASP, with core levels and a triplet's single point (163 atoms): 935 s on 16 vCPUs (AMD EPYC).", "r²SCAN relaxation of the perfect cell in VASP, with core levels and Bader charges (162 atoms): 393 s on 16 vCPUs (AMD EPYC).", "r²SCAN relaxation in VASP, with core levels, a triplet's single point and Bader charges (162 atoms): 1,021 s on 16 vCPUs (AMD EPYC).", "r²SCAN single point in VASP, and its Bader charges in critic2, 3 runs (162 to 163 atoms): 300 to 350 s each on 16 vCPUs (AMD EPYC).", "r²SCAN single points without a core hole and with each, in VASP, from a semilocal warm-up, 4 runs (162 to 163 atoms): 549 to 2,186 s each on 16 vCPUs (AMD EPYC, Intel Xeon).", "HSE06 single point without a core hole, in VASP, from a semilocal warm-up, 3 runs (162 to 163 atoms): 1,443 to 2,221 s each on 16 vCPUs (AMD EPYC, Intel Xeon).", "HSE06 single point with a core hole, in VASP, from a semilocal warm-up, 6 runs (162 to 163 atoms): 1,610 to 3,707 s each on 16 vCPUs (AMD EPYC, Intel Xeon).", "PBEsol single points without a core hole and with each, in VASP, from a semilocal warm-up, 4 runs (162 to 163 atoms): 333 to 712 s each on 16 vCPUs (AMD EPYC, Intel Xeon).", "PBEsol single point without a core hole, in VASP, from a semilocal warm-up (162 atoms): 159 s on 16 vCPUs (AMD EPYC)."]}